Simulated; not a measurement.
{"material": "NbC on GaN(10-10)", "family": "contacts to nitride semiconductors", "design": {"semiconductor": "GaN", "face": "(10-10)", "contact": "NbC"}, "name": "NbC on GaN(10-10)", "semiconductor": "GaN", "semiconductor_face": "(10-10)", "contact": "NbC", "contact_structure": "rock salt", "contact_space_group": "Fm-3m", "spin": "none, so any magnetic order is left out", "terminating_element": null, "segregated_element": null, "method": "Periodic cells of alternating semiconductor and contact, each with two interfaces and its own orientation of the contact, which takes the strain. The learned potential PET-MAD chose each cell's endings and arrangement. Our DFT code then relaxed all but the semiconductor's middle in r²SCAN (PAW, 480 eV). A barrier joins r²SCAN's Fermi level to the bulk's HSE06 band edges through the electrostatic potential in that middle, with spin–orbit coupling in the valence edge. It and the interface energy are means of the cell's two interfaces. The interface energy is against the bulk semiconductor and the strained contact, whose strain energy is the learned potential's, at the chemical potentials given, which are in the middle of any range that is left free, and against the pure element for any added atoms. That with no reservoir has each cell at the potentials that favour it least, of those that the two crystals allow. A relaxation has settled once its forces are under 0.12 eV/Å and the next step promises under 0.03 eV, or once they are under 0.35 eV/Å and two steps have gained under 0.03 eV.", "check_against_measurements": {"summary": "This method failed its comparison with measurements on such contacts. Against published electron barriers of 13 contacts on GaN and AlN, it was 1.16 eV off (root mean square), though studies of n-type and p-type layers differ by more than that among themselves. Within one study, the difference between two contacts was 1.00 eV off, which is worse than the 0.42 eV of predicting none. AlGaN₂, BN, most compounds and interface energies are unchecked. That comparison came before the search was made to favour stoichiometric faces, and a rerun of most of its cases was still worse than predicting none. The calculated gaps of GaN and AlN are 3.15 and 5.61 eV, against a measured 3.43 (Liu et al., MRS Proceedings) and 6.02 (Physical Review B 82, 075208, 2010). So these values are this method's, and aren't known to be a real contact's.", "properties": {}}, "notes": ["every interface is clean and at 0 K; the search lets the outer 3 to 4 Å of each crystal mix, which for a reactive metal can take up most or all of the contact, as that may be only 11 Å thick", "the search is short and can miss the lowest arrangement, and the barriers have no image lowering or band bending", "the k-mesh is shifted to leave out the zone's centre, so states at a band's very edge aren't sampled; a negative barrier means that the Fermi level lies in the band, and its size is rough", "VASP supplied the band edges' small steps from the k-mesh to the true extrema, and the spin–orbit shift", "in choosing the cells, any more or less N than a stoichiometric face has was priced at whichever end of the semiconductor's range of chemical potentials favours it least"], "electron_barrier_eV": 0.64, "hole_barrier_eV": 2.52, "hse06_band_gap_eV": 3.15, "interface_energy_J_per_m2": 1.47, "interface_energy_with_no_reservoir_J_per_m2": 2.01, "values_are": "means over the cells", "cells_without_a_result": 0, "barrier_standard_error_eV": 0.19, "barrier_standard_error_is": "from the 0.27 eV by which such a contact's cells usually scatter", "chemical_potentials_against_the_elements_eV": {"Ga": -0.65, "N": -0.65, "Nb": -0.69, "C": -0.69}, "cells": [{"contact_face": "(311)", "contact_strains_percent": [0.6, -1.2], "area_angstrom2": 66.2, "formula": "C36Ga58N58Nb41", "electron_barrier_eV": 0.66, "hole_barrier_eV": 2.49, "interface_energy_J_per_m2": 1.59, "k_mesh": [4, 4, 1], "largest_force_eV_per_angstrom": 0.106, "relaxation_settled": true, "thickest_mixed_layer_angstrom": 0.3, "contact_atoms": 77, "contact_atoms_over_3.6_angstrom_from_the_semiconductors": 48, "structure_from_the_learned_potential": {"lattice_angstrom": [[6.377, 0.0, 0.0], [0.0, 10.388, 0.0], [-0.001, -4.625, 34.104]], "species": ["Nb", "Nb", "Nb", "Nb", "C", "C", "C", "C", "Nb", "Nb", "Nb", "Nb", "C", "C", "C", "C", "Nb", "Nb", "Nb", "Nb", "N", "N", "Ga", "Ga", "Nb", "N", "N", "Ga", "Ga", "N", "Ga", "N", "Ga", "Ga", "N", "N", "N", "N", "Ga", "Ga", "Ga", "Ga", "N", "Ga", "N", "Ga", "N", "Ga", "N", "Ga", "N", "Ga", "N", "Ga", "N", "Ga", "N", "Ga", "N", "Ga", "N", "Ga", "N", "Ga", "N", "Ga", "N", "Ga", "N", "Ga", "N", "Ga", "N", "Ga", "N", "Ga", "N", "Ga", "N", "Ga", "N", "Ga", "N", "Ga", "N", "Ga", "N", "Ga", "N", "Ga", "N", "Ga", "N", "Ga", "N", "Ga", "N", "Ga", "N", "Ga", "N", "Ga", "N", "Ga", "N", "Ga", "Ga", "Ga", "Ga", "N", "N", "N", "N", "N", "N", "N", "N", "Ga", "Ga", "Ga", "Ga", "Ga", "Ga", "Ga", "Ga", "N", "N", "N", "N", "N", "N", "N", "N", "Ga", "Ga", "Ga", "Ga", "Nb", "Nb", "Nb", "Nb", "C", "C", "C", "C", "Nb", "Nb", "Nb", "Nb", "C", "C", "C", "C", "Nb", "Nb", "Nb", "Nb", "C", "C", "C", "C", "Nb", "Nb", "Nb", "Nb", "C", "C", "C", "C", "Nb", "Nb", "Nb", "Nb", "C", "C", "C", "C", "Nb", "Nb", "Nb", "Nb", "C", "C", "C", "C", "Nb", "Nb", "Nb", "Nb", "C", "C", "C", "C"], "cartesian_positions_angstrom": [[0.032, 4.239, -12.818], [3.163, 4.238, -12.818], [1.596, 9.479, -12.735], [4.786, 9.438, -12.654], [4.785, 5.695, -12.089], [1.597, 5.706, -12.045], [3.197, 0.503, -12.021], [6.371, 0.503, -12.02], [4.783, 2.005, -11.432], [1.594, 1.996, -11.416], [0.05, 7.185, -11.327], [3.137, 7.187, -11.327], [3.158, 3.367, -10.676], [0.029, 3.367, -10.677], [1.595, 8.567, -10.587], [4.785, 8.56, -10.557], [4.781, 4.752, -10.307], [1.594, 4.838, -10.208], [3.152, 9.938, -10.136], [0.04, 9.936, -10.134], [6.329, 5.97, -9.265], [3.238, 5.971, -9.265], [6.359, 2.08, -9.035], [3.206, 2.079, -9.034], [4.784, 7.329, -8.869], [6.277, 8.402, -7.445], [3.287, 8.402, -7.445], [0.024, 5.153, -7.387], [3.165, 5.153, -7.388], [0.003, 3.189, -7.4], [3.2, 10.366, -7.357], [3.185, 3.189, -7.4], [6.363, 10.366, -7.356], [1.594, 7.789, -6.611], [4.782, 5.846, -6.512], [1.594, 5.809, -6.496], [1.593, 0.597, -6.412], [4.781, 0.629, -6.398], [1.594, 2.548, -6.418], [4.782, 2.569, -6.423], [4.781, 7.859, -6.277], [4.783, 0.03, -4.56], [4.782, 8.464, -4.52], [4.783, 5.191, -4.593], [4.782, 3.245, -4.617], [1.595, -0.038, -4.58], [1.594, 8.39, -4.684], [1.594, 5.207, -4.606], [1.594, 3.246, -4.618], [3.188, 7.792, -3.682], [3.188, 5.836, -3.682], [3.188, 2.599, -3.682], [3.188, 0.642, -3.682], [6.377, 7.792, -3.682], [6.377, 5.836, -3.682], [6.377, 2.599, -3.682], [6.377, 0.642, -3.682], [6.377, 0.002, -1.841], [6.377, 8.433, -1.841], [6.377, 5.196, -1.841], [6.377, 3.239, -1.841], [3.188, 0.002, -1.841], [3.188, 8.433, -1.841], [3.188, 5.196, -1.841], [3.188, 3.239, -1.841], [4.783, 7.792, -0.92], [4.783, 5.836, -0.92], [4.783, 2.599, -0.92], [4.783, 0.642, -0.92], [1.594, 7.792, -0.92], [1.594, 5.836, -0.92], [1.594, 2.599, -0.92], [1.594, 0.642, -0.92], [1.594, 0.002, 0.92], [1.594, 8.433, 0.92], [1.594, 5.196, 0.92], [1.594, 3.239, 0.92], [4.783, 0.002, 0.92], [4.783, 8.433, 0.92], [4.783, 5.196, 0.92], [4.783, 3.239, 0.92], [6.377, 7.792, 1.841], [6.377, 5.836, 1.841], [6.377, 2.599, 1.841], [6.377, 0.642, 1.841], [3.188, 7.792, 1.841], [3.188, 5.836, 1.841], [3.188, 2.599, 1.841], [3.188, 0.642, 1.841], [3.188, 0.002, 3.682], [3.188, 8.433, 3.682], [3.188, 5.196, 3.682], [3.188, 3.239, 3.682], [6.377, 0.002, 3.682], [6.377, 8.433, 3.682], [6.377, 5.196, 3.682], [6.377, 3.239, 3.682], [1.595, 7.793, 4.593], [1.594, 5.837, 4.599], [1.595, 2.602, 4.595], [1.594, 0.648, 4.597], [4.783, 7.793, 4.593], [4.782, 5.837, 4.599], [4.783, 2.602, 4.595], [4.782, 0.648, 4.597], [4.783, 10.386, 6.406], [1.595, 10.386, 6.406], [1.595, 5.195, 6.417], [4.783, 5.195, 6.417], [4.784, 8.433, 6.454], [1.595, 8.433, 6.454], [1.594, 3.239, 6.467], [4.783, 3.239, 6.467], [6.377, 0.657, 7.326], [3.188, 0.657, 7.326], [6.377, 5.824, 7.335], [3.188, 5.824, 7.335], [3.19, 7.777, 7.36], [6.378, 7.777, 7.36], [0.001, 2.608, 7.371], [3.189, 2.608, 7.371], [0.001, 10.351, 9.093], [3.19, 10.351, 9.093], [6.377, 5.231, 9.157], [3.189, 5.231, 9.157], [3.191, 8.433, 9.212], [0.002, 8.433, 9.212], [6.377, 3.266, 9.275], [3.188, 3.266, 9.275], [4.782, 5.886, 10.024], [1.594, 5.886, 10.024], [4.783, 0.644, 10.08], [1.594, 0.644, 10.08], [4.783, 2.602, 10.177], [1.594, 2.602, 10.177], [1.598, 7.978, 10.252], [4.786, 7.979, 10.252], [0.001, 0.65, 11.89], [3.19, 0.65, 11.89], [4.789, 5.856, 12.034], [1.6, 5.855, 12.034], [1.595, 2.085, 12.349], [4.784, 2.086, 12.348], [0.004, 7.108, 12.506], [3.192, 7.108, 12.506], [4.783, 8.498, 13.222], [1.595, 8.499, 13.22], [3.19, 3.32, 13.312], [6.379, 3.32, 13.312], [3.19, 10.012, 13.741], [6.378, 10.012, 13.741], [4.784, 4.766, 13.919], [1.595, 4.765, 13.922], [1.596, 0.975, 14.554], [4.784, 0.977, 14.552], [0.003, 6.169, 14.654], [3.19, 6.169, 14.654], [1.596, 7.648, 15.231], [4.785, 7.646, 15.236], [3.19, 2.446, 15.212], [0.003, 2.446, 15.212], [0.001, 9.104, 15.814], [3.189, 9.104, 15.813], [1.596, 3.896, 15.932], [4.785, 3.893, 15.925], [3.192, 5.254, 16.677], [-0.0, 5.254, 16.677], [4.784, 10.478, 16.588], [1.596, 10.477, 16.59], [1.596, 6.733, 17.266], [4.784, 6.731, 17.265], [3.191, 1.537, 17.253], [-0.001, 1.537, 17.253], [4.784, 2.93, 17.982], [1.596, 2.921, 17.991], [-0.0, 8.133, 17.945], [3.193, 8.133, 17.945], [3.188, 4.334, 18.708], [0.005, 4.333, 18.708], [4.785, 9.548, 18.628], [1.596, 9.547, 18.627], [-0.0, 0.599, 19.286], [3.192, 0.599, 19.287], [1.596, 5.788, 19.315], [4.785, 5.763, 19.345], [4.785, 1.998, 20.062], [1.596, 1.98, 20.048], [-0.007, 7.158, 20.083], [3.197, 7.158, 20.083], [1.596, 8.594, 20.65], [4.785, 8.626, 20.657], [3.185, 3.416, 20.738], [0.007, 3.416, 20.738]]}, "structure_relaxed_in_r2scan": {"lattice_angstrom": [[6.377, 0.0, 0.0], [0.0, 10.388, 0.0], [0.0, -4.709, 34.068]], "species": ["Nb", "Nb", "Nb", "Nb", "C", "C", "C", "C", "Nb", "Nb", "Nb", "Nb", "C", "C", "C", "C", "Nb", "Nb", "Nb", "Nb", "N", "N", "Ga", "Ga", "Nb", "N", "N", "Ga", "Ga", "N", "Ga", "N", "Ga", "Ga", "N", "N", "N", "N", "Ga", "Ga", "Ga", "Ga", "N", "Ga", "N", "Ga", "N", "Ga", "N", "Ga", "N", "Ga", "N", "Ga", "N", "Ga", "N", "Ga", "N", "Ga", "N", "Ga", "N", "Ga", "N", "Ga", "N", "Ga", "N", "Ga", "N", "Ga", "N", "Ga", "N", "Ga", "N", "Ga", "N", "Ga", "N", "Ga", "N", "Ga", "N", "Ga", "N", "Ga", "N", "Ga", "N", "Ga", "N", "Ga", "N", "Ga", "N", "Ga", "N", "Ga", "N", "Ga", "N", "Ga", "N", "Ga", "Ga", "Ga", "Ga", "N", "N", "N", "N", "N", "N", "N", "N", "Ga", "Ga", "Ga", "Ga", "Ga", "Ga", "Ga", "Ga", "N", "N", "N", "N", "N", "N", "N", "N", "Ga", "Ga", "Ga", "Ga", "Nb", "Nb", "Nb", "Nb", "C", "C", "C", "C", "Nb", "Nb", "Nb", "Nb", "C", "C", "C", "C", "Nb", "Nb", "Nb", "Nb", "C", "C", "C", "C", "Nb", "Nb", "Nb", "Nb", "C", "C", "C", "C", "Nb", "Nb", "Nb", "Nb", "C", "C", "C", "C", "Nb", "Nb", "Nb", "Nb", "C", "C", "C", "C", "Nb", "Nb", "Nb", "Nb", "C", "C", "C", "C"], "cartesian_positions_angstrom": [[0.011, 4.311, -12.83], [3.178, 4.311, -12.83], [1.595, 9.563, -12.803], [4.783, 9.547, -12.73], [4.783, 5.76, -12.081], [1.594, 5.787, -12.045], [3.189, 0.568, -12.048], [6.377, 0.568, -12.048], [4.783, 2.086, -11.479], [1.594, 2.094, -11.462], [0.031, 7.274, -11.419], [3.157, 7.274, -11.418], [3.16, 3.437, -10.686], [0.029, 3.437, -10.686], [1.594, 8.655, -10.668], [4.783, 8.637, -10.618], [4.783, 4.799, -10.32], [1.595, 4.872, -10.234], [3.156, 9.997, -10.2], [0.033, 9.997, -10.2], [6.276, 6.026, -9.236], [3.289, 6.026, -9.236], [6.349, 2.083, -9.055], [3.216, 2.083, -9.055], [4.783, 7.429, -8.889], [6.26, 8.398, -7.374], [3.305, 8.398, -7.374], [0.017, 5.182, -7.4], [3.171, 5.182, -7.4], [-0.001, 3.206, -7.413], [3.198, 10.36, -7.397], [3.19, 3.206, -7.414], [6.366, 10.36, -7.397], [1.594, 7.802, -6.609], [4.782, 5.83, -6.47], [1.594, 5.827, -6.489], [1.594, 0.614, -6.424], [4.782, 0.638, -6.412], [1.594, 2.565, -6.44], [4.783, 2.579, -6.44], [4.782, 7.836, -6.247], [4.783, 0.035, -4.584], [4.783, 8.47, -4.494], [4.783, 5.182, -4.599], [4.783, 3.238, -4.61], [1.594, -0.032, -4.605], [1.594, 8.394, -4.663], [1.594, 5.207, -4.619], [1.594, 3.246, -4.614], [3.188, 7.792, -3.682], [3.188, 5.836, -3.682], [3.188, 2.599, -3.682], [3.188, 0.642, -3.682], [6.377, 7.792, -3.682], [6.377, 5.836, -3.682], [6.377, 2.599, -3.682], [6.377, 0.642, -3.682], [6.377, 0.002, -1.841], [6.377, 8.433, -1.841], [6.377, 5.196, -1.841], [6.377, 3.239, -1.841], [3.188, 0.002, -1.841], [3.188, 8.433, -1.841], [3.188, 5.196, -1.841], [3.188, 3.239, -1.841], [4.783, 7.792, -0.92], [4.783, 5.836, -0.92], [4.783, 2.599, -0.92], [4.783, 0.642, -0.92], [1.594, 7.792, -0.92], [1.594, 5.836, -0.92], [1.594, 2.599, -0.92], [1.594, 0.642, -0.92], [1.594, 0.002, 0.92], [1.594, 8.433, 0.92], [1.594, 5.196, 0.92], [1.594, 3.239, 0.92], [4.783, 0.002, 0.92], [4.783, 8.433, 0.92], [4.783, 5.196, 0.92], [4.783, 3.239, 0.92], [6.377, 7.792, 1.841], [6.377, 5.836, 1.841], [6.377, 2.599, 1.841], [6.377, 0.642, 1.841], [3.188, 7.792, 1.841], [3.188, 5.836, 1.841], [3.188, 2.599, 1.841], [3.188, 0.642, 1.841], [3.188, 0.002, 3.682], [3.188, 8.433, 3.682], [3.188, 5.196, 3.682], [3.188, 3.239, 3.682], [6.377, 0.002, 3.682], [6.377, 8.433, 3.682], [6.377, 5.196, 3.682], [6.377, 3.239, 3.682], [1.594, 7.791, 4.601], [1.594, 5.835, 4.588], [1.594, 2.6, 4.606], [1.594, 0.645, 4.592], [4.783, 7.791, 4.602], [4.783, 5.835, 4.588], [4.783, 2.6, 4.606], [4.783, 0.645, 4.593], [4.783, 10.387, 6.419], [1.594, 10.387, 6.419], [1.594, 5.195, 6.422], [4.783, 5.195, 6.422], [4.783, 8.434, 6.445], [1.594, 8.434, 6.444], [1.594, 3.238, 6.458], [4.783, 3.238, 6.457], [6.377, 0.659, 7.326], [3.188, 0.659, 7.326], [6.377, 5.828, 7.317], [3.188, 5.828, 7.317], [3.188, 7.774, 7.368], [6.377, 7.774, 7.368], [-0.0, 2.613, 7.387], [3.189, 2.613, 7.387], [0.001, 10.357, 9.115], [3.188, 10.357, 9.115], [6.376, 5.228, 9.169], [3.189, 5.228, 9.169], [3.188, 8.439, 9.2], [0.001, 8.439, 9.2], [6.376, 3.263, 9.258], [3.189, 3.263, 9.258], [4.782, 5.897, 9.993], [1.594, 5.895, 9.993], [4.783, 0.638, 10.087], [1.594, 0.641, 10.09], [4.782, 2.61, 10.2], [1.594, 2.616, 10.203], [1.594, 7.958, 10.241], [4.783, 7.961, 10.243], [0.0, 0.652, 11.927], [3.189, 0.652, 11.927], [4.783, 5.828, 12.048], [1.594, 5.827, 12.048], [1.595, 2.092, 12.356], [4.783, 2.085, 12.356], [0.0, 7.078, 12.531], [3.188, 7.078, 12.531], [4.783, 8.494, 13.216], [1.595, 8.493, 13.212], [3.19, 3.319, 13.295], [6.376, 3.319, 13.295], [3.189, 10.003, 13.74], [6.377, 10.003, 13.74], [4.783, 4.775, 13.911], [1.595, 4.773, 13.912], [1.595, 0.994, 14.574], [4.783, 0.994, 14.569], [0.002, 6.193, 14.623], [3.187, 6.192, 14.623], [1.595, 7.635, 15.218], [4.783, 7.641, 15.218], [3.192, 2.433, 15.206], [-0.002, 2.433, 15.206], [0.001, 9.06, 15.825], [3.188, 9.06, 15.825], [1.594, 3.85, 15.916], [4.783, 3.854, 15.91], [3.194, 5.258, 16.627], [-0.004, 5.258, 16.627], [4.783, 10.457, 16.552], [1.595, 10.458, 16.549], [1.595, 6.673, 17.257], [4.783, 6.685, 17.243], [3.185, 1.512, 17.238], [0.004, 1.511, 17.238], [4.783, 2.91, 17.953], [1.595, 2.906, 17.963], [-0.0, 8.117, 17.914], [3.189, 8.117, 17.914], [3.185, 4.319, 18.628], [0.004, 4.319, 18.628], [4.783, 9.566, 18.579], [1.594, 9.552, 18.573], [-0.0, 0.566, 19.242], [3.189, 0.566, 19.242], [1.595, 5.758, 19.258], [4.783, 5.746, 19.279], [4.783, 1.949, 19.998], [1.595, 1.928, 19.984], [0.002, 7.161, 19.992], [3.187, 7.161, 19.992], [1.595, 8.601, 20.604], [4.783, 8.601, 20.597], [3.189, 3.401, 20.658], [-0.0, 3.401, 20.658]]}}, {"contact_face": "(111)", "contact_strains_percent": [0.6, -5.4], "area_angstrom2": 33.1, "formula": "C20Ga28N28Nb24", "electron_barrier_eV": 0.61, "hole_barrier_eV": 2.54, "interface_energy_J_per_m2": 1.35, "k_mesh": [6, 6, 1], "largest_force_eV_per_angstrom": 0.058, "relaxation_settled": true, "thickest_mixed_layer_angstrom": 0.0, "contact_atoms": 44, "contact_atoms_over_3.6_angstrom_from_the_semiconductors": 32, "structure_from_the_learned_potential": {"lattice_angstrom": [[3.188, 5.194, 0.0], [-3.188, 5.194, 0.0], [-1.591, 0.392, 35.063]], "species": ["Nb", "Nb", "Nb", "Nb", "C", "C", "C", "C", "Nb", "Nb", "Nb", "Nb", "N", "N", "Ga", "Ga", "Ga", "Ga", "N", "N", "N", "N", "Ga", "Ga", "Ga", "N", "Ga", "N", "Ga", "N", "Ga", "N", "Ga", "N", "Ga", "N", "Ga", "N", "Ga", "N", "Ga", "N", "Ga", "N", "Ga", "N", "Ga", "N", "Ga", "N", "Ga", "N", "Ga", "N", "Ga", "N", "Ga", "Ga", "N", "N", "N", "N", "Ga", "Ga", "Ga", "Ga", "N", "N", "Nb", "Nb", "Nb", "Nb", "C", "C", "C", "C", "Nb", "Nb", "Nb", "Nb", "C", "C", "C", "C", "Nb", "Nb", "Nb", "Nb", "C", "C", "C", "C", "Nb", "Nb", "Nb", "Nb", "C", "C", "C", "C"], "cartesian_positions_angstrom": [[-0.006, 7.762, -13.537], [-0.006, 2.569, -13.536], [1.587, 5.146, -13.489], [-1.601, 5.146, -13.488], [-0.009, 0.836, -12.214], [-0.009, 6.03, -12.214], [-1.602, 3.375, -12.134], [1.586, 3.375, -12.134], [-0.008, 9.493, -10.989], [-0.008, 4.299, -10.989], [-1.603, 6.767, -10.87], [1.585, 6.767, -10.87], [-0.007, 0.628, -9.393], [-0.007, 5.822, -9.393], [-0.006, 7.792, -8.99], [-0.006, 2.598, -8.99], [-0.001, 10.408, -7.468], [-0.001, 5.214, -7.468], [0.001, 3.259, -7.24], [0.001, 8.453, -7.24], [1.594, 5.834, -6.51], [-1.595, 5.834, -6.51], [1.596, 7.78, -6.372], [-1.593, 7.78, -6.372], [1.594, 5.2, -4.615], [1.594, 3.245, -4.578], [-1.594, 5.2, -4.615], [-1.594, 3.245, -4.578], [0.0, 2.599, -3.682], [0.0, 0.642, -3.682], [0.0, 7.792, -3.682], [0.0, 5.836, -3.682], [0.0, 0.002, -1.841], [0.0, 8.433, -1.841], [0.0, 5.196, -1.841], [0.0, 3.239, -1.841], [1.594, 2.599, -0.92], [-1.594, 5.836, -0.92], [-1.594, 2.599, -0.92], [1.594, 5.836, -0.92], [-1.594, 5.196, 0.92], [-1.594, 3.239, 0.92], [1.594, 5.196, 0.92], [1.594, 3.239, 0.92], [0.0, 7.792, 1.841], [0.0, 5.836, 1.841], [0.0, 2.599, 1.841], [0.0, 0.642, 1.841], [0.0, 5.196, 3.682], [0.0, 3.239, 3.682], [0.0, 0.002, 3.682], [0.0, 8.433, 3.682], [-1.594, 2.6, 4.616], [1.594, 5.842, 4.566], [1.595, 2.6, 4.616], [-1.595, 5.842, 4.566], [-1.594, 5.19, 6.364], [1.595, 5.19, 6.364], [1.596, 3.256, 6.536], [-1.593, 3.256, 6.536], [-0.0, 5.875, 7.17], [-0.0, 0.681, 7.17], [0.003, 2.632, 7.458], [0.003, 7.826, 7.458], [-0.003, 5.596, 9.007], [-0.003, 0.403, 9.007], [0.001, 2.428, 9.485], [0.001, 7.622, 9.485], [-1.598, 6.692, 10.91], [1.59, 6.692, 10.91], [-0.002, 9.163, 11.011], [-0.002, 3.969, 11.011], [-1.597, 4.889, 12.163], [1.592, 4.889, 12.163], [-0.004, 2.234, 12.252], [-0.004, 7.428, 12.252], [-1.597, 3.124, 13.518], [1.592, 3.124, 13.519], [-0.001, 5.7, 13.575], [-0.001, 0.506, 13.575], [-0.002, 3.933, 14.878], [-1.596, 6.559, 14.883], [1.593, 6.559, 14.883], [-0.002, 9.127, 14.878], [-0.002, 7.385, 16.23], [1.593, 4.792, 16.209], [-1.596, 4.792, 16.209], [-0.002, 2.191, 16.229], [-1.596, 3.039, 17.553], [-0.002, 0.422, 17.543], [-0.002, 5.616, 17.543], [1.592, 3.039, 17.553], [-1.596, 6.469, 18.865], [-0.003, 3.87, 18.888], [-0.003, 9.063, 18.888], [1.592, 6.469, 18.864], [-0.002, 7.29, 20.213], [1.591, 4.721, 20.217], [-1.598, 4.72, 20.217], [-0.002, 2.097, 20.213]]}, "structure_relaxed_in_r2scan": {"lattice_angstrom": [[3.188, 5.194, 0.0], [-3.188, 5.194, 0.0], [-1.594, 0.392, 34.975]], "species": ["Nb", "Nb", "Nb", "Nb", "C", "C", "C", "C", "Nb", "Nb", "Nb", "Nb", "N", "N", "Ga", "Ga", "Ga", "Ga", "N", "N", "N", "N", "Ga", "Ga", "Ga", "N", "Ga", "N", "Ga", "N", "Ga", "N", "Ga", "N", "Ga", "N", "Ga", "N", "Ga", "N", "Ga", "N", "Ga", "N", "Ga", "N", "Ga", "N", "Ga", "N", "Ga", "N", "Ga", "N", "Ga", "N", "Ga", "Ga", "N", "N", "N", "N", "Ga", "Ga", "Ga", "Ga", "N", "N", "Nb", "Nb", "Nb", "Nb", "C", "C", "C", "C", "Nb", "Nb", "Nb", "Nb", "C", "C", "C", "C", "Nb", "Nb", "Nb", "Nb", "C", "C", "C", "C", "Nb", "Nb", "Nb", "Nb", "C", "C", "C", "C"], "cartesian_positions_angstrom": [[-0.0, 7.782, -13.522], [-0.0, 2.588, -13.522], [1.594, 5.183, -13.51], [-1.594, 5.183, -13.51], [-0.0, 0.857, -12.202], [-0.0, 6.05, -12.202], [-1.594, 3.414, -12.141], [1.594, 3.414, -12.141], [-0.0, 9.505, -10.999], [-0.0, 4.311, -10.999], [-1.594, 6.784, -10.887], [1.594, 6.784, -10.887], [-0.0, 0.612, -9.371], [-0.0, 5.806, -9.371], [-0.0, 7.777, -8.992], [-0.0, 2.583, -8.992], [0.0, 10.412, -7.47], [0.0, 5.218, -7.47], [0.0, 3.267, -7.235], [0.0, 8.46, -7.235], [1.594, 5.844, -6.495], [-1.594, 5.844, -6.495], [1.594, 7.791, -6.375], [-1.594, 7.791, -6.375], [1.594, 5.201, -4.626], [1.594, 3.246, -4.566], [-1.594, 5.201, -4.626], [-1.594, 3.246, -4.566], [0.0, 2.599, -3.682], [0.0, 0.642, -3.682], [0.0, 7.792, -3.682], [0.0, 5.836, -3.682], [0.0, 0.002, -1.841], [0.0, 8.433, -1.841], [0.0, 5.196, -1.841], [0.0, 3.239, -1.841], [1.594, 2.599, -0.92], [-1.594, 5.836, -0.92], [-1.594, 2.599, -0.92], [1.594, 5.836, -0.92], [-1.594, 5.196, 0.92], [-1.594, 3.239, 0.92], [1.594, 5.196, 0.92], [1.594, 3.239, 0.92], [0.0, 7.792, 1.841], [0.0, 5.836, 1.841], [0.0, 2.599, 1.841], [0.0, 0.642, 1.841], [0.0, 5.196, 3.682], [0.0, 3.239, 3.682], [0.0, 0.002, 3.682], [0.0, 8.433, 3.682], [-1.594, 2.6, 4.628], [1.594, 5.844, 4.552], [1.594, 2.6, 4.628], [-1.594, 5.844, 4.552], [-1.594, 5.193, 6.362], [1.594, 5.193, 6.362], [1.594, 3.259, 6.517], [-1.594, 3.259, 6.517], [-0.0, 5.877, 7.157], [-0.0, 0.683, 7.157], [0.0, 2.631, 7.462], [0.0, 7.825, 7.462], [-0.0, 5.606, 9.012], [-0.0, 0.412, 9.012], [-0.0, 2.428, 9.465], [-0.0, 7.622, 9.465], [-1.595, 6.676, 10.923], [1.594, 6.676, 10.923], [-0.0, 9.153, 11.032], [-0.0, 3.959, 11.032], [-1.595, 4.855, 12.177], [1.594, 4.855, 12.177], [-0.0, 2.218, 12.249], [-0.0, 7.412, 12.249], [-1.595, 3.087, 13.546], [1.594, 3.087, 13.546], [-0.0, 5.676, 13.559], [-0.0, 0.483, 13.559], [-0.0, 3.932, 14.87], [-1.595, 6.533, 14.862], [1.594, 6.533, 14.862], [-0.0, 9.126, 14.87], [-0.0, 7.388, 16.203], [1.594, 4.787, 16.215], [-1.595, 4.787, 16.215], [-0.0, 2.194, 16.203], [-1.595, 3.032, 17.507], [-0.0, 0.433, 17.506], [-0.0, 5.627, 17.506], [1.594, 3.032, 17.507], [-1.595, 6.467, 18.811], [-0.0, 3.872, 18.798], [-0.0, 9.066, 18.798], [1.594, 6.467, 18.811], [-0.0, 7.321, 20.148], [1.594, 4.729, 20.146], [-1.595, 4.729, 20.146], [-0.0, 2.128, 20.148]]}}], "notes_on_the_results": {"notes": ["in cell 1 one or more of the contact's atoms have at least four N neighbours, as in their nitride, which the mixed layer's thickness can miss; the barrier is that of this reacted interface", "the search could add or remove atoms at the chemical potentials given, as if from a reservoir, and the interface energy includes what that gained; had the two crystals been their only source, with pure elements left over, the same cells would give 2.01 J/m², or less if those elements reacted in turn"]}, "run_times": ["structure search with the learned potential PET-MAD, 2 runs (100 to 193 atoms): 417 to 800 s each on 16 vCPUs (AMD EPYC, Intel Xeon).", "r²SCAN relaxation in our DFT code, 2 runs (100 to 193 atoms): 235 to 347 s each on 16 vCPUs (AMD EPYC, Intel Xeon).", "r²SCAN single point in our DFT code (193 atoms): 1,266 s on 16 vCPUs (AMD EPYC).", "r²SCAN single point in our DFT code (100 atoms): 297 s on 16 vCPUs (AMD EPYC)."]}